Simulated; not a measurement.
{"formula": "Ca2ZnBiN", "space_group": "P4/mmm", "property": "electric field gradients and quadrupole couplings", "method": {"name": "r²SCAN", "program": "dft", "known_error": "In our tests on 74 crystals, 83 quadrupole couplings of various elements lay typically 10% from the measured ones, and within 25% four times in five, though small ones can be far off."}, "notes": ["The gradients are for atoms at rest. Vzz is the tensor's principal value of largest size. A coupling is the size of eQVzz/h, for the isotope's tabulated quadrupole moment Q (Stone, IAEA, INDC(NDS)-0833, 2021, and for Bi arXiv:2503.19488). The gradients are calculated with harder PAW data than usual, which can change the gradients at elements other than Bi by about a tenth.", "Spin–orbit coupling is left out, which can move the gradients at and beside Bi. In our tests it moved some heavy elements' by next to nothing, and Bi's in Bi₂Se₃ by over half."], "caution": "Some of these results are doubtful; see the notes after them.", "values": {"sites": {"Ca": {"Vzz_1e21_V_per_m2": -5.06, "asymmetry": 0.2, "isotope": "43Ca", "quadrupole_coupling_size_MHz": 5.0, "highest_NQR_line_MHz": 1.07}, "Zn": {"Vzz_1e21_V_per_m2": -13.4, "asymmetry": 0.0, "isotope": "67Zn", "quadrupole_coupling_size_MHz": 39.4, "highest_NQR_line_MHz": 11.8}, "Bi": {"Vzz_1e21_V_per_m2": -25.1, "asymmetry": 0.0, "Vzz_axis": "along c", "isotope": "209Bi", "quadrupole_coupling_size_MHz": 256, "highest_NQR_line_MHz": 42.7}, "N": {"Vzz_1e21_V_per_m2": 7.36, "asymmetry": 0.0, "isotope": "14N", "quadrupole_coupling_size_MHz": 3.64, "highest_NQR_line_MHz": 2.73}}}, "structure": {"cell": {"a": 5.033, "c": 4.065}, "sites": [["Ca", "2e", 0, 0.5, 0.5], ["Zn", "1a", 0, 0, 0], ["Bi", "1c", 0.5, 0.5, 0], ["N", "1b", 0, 0, 0.5]], "relaxed_in": "r²SCAN", "starting_structure": "a calculated one from the Alexandria database"}, "ground_state": {"method": "r²SCAN", "program": "dft", "energy_above_hull_meV_per_atom": 59, "magnetic_order": "none"}, "notes_on_the_results": {"notes": ["By Löwdin's projections, Bi's p orbital along the axis of Vzz holds 1.37 electrons, and the two across it 1.40 each on average. These counts move charge from anions to cations, so they compare only between sites with like neighbours, and to about 0.03 electron. In our tests an imbalance of under 0.2 electron followed the gradient poorly.", "At Ca, Zn and N, a coarser mesh of k-points may change the gradient by up to a quarter, or by 0.04 × 10²¹ V/m² where it is small."]}, "run_times": {"this_property": ["r²SCAN single point with electric field gradients, 2 runs (5 atoms, 800 eV cutoff): 39 s (1,782 k-points) and 62 s (3,584 k-points) on 4 vCPUs (AMD EPYC).", "r²SCAN single point (5 atoms, 800 k-points): 11 s on 4 vCPUs (AMD EPYC).", "Together these used 7.5 vCPU-minutes."]}}